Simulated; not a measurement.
{"formula": "Rb3Ce2ScS6", "space_group": "C2/m", "property": "relaxed structure and formation energy", "method": {"name": "r²SCAN+rVV10", "program": "dft", "known_error": "On compounds with a large volume per atom in our tests, it missed measured formation enthalpies by 0.06 eV per atom and volumes by 1.7% on average. Its competing phases and elements may have used any of our builds. Put on one zero, their energies agreed within 0.13 meV per atom in nine of ten, but about one magnetic run in fifty ended in another state."}, "notes": ["A learned potential took the relaxation's first steps, and DFT finished it. No distortion of lower symmetry was looked for, except any that an order of spins or orbitals brings, so the crystal may be unstable against one.", "The hull is built from a list of measured and predicted phases of these elements, in the same method. Most of those were relaxed by a learned potential and then loosely by DFT, which in a few left the potential's cell as it was.", "In our tests the cohesive energies of 22 transition metals missed by 0.4 eV per atom on average, and a compound carries its elements' errors in proportion.", "A label such as Rb1 counts that element's sites, in the structure's order.", "The formation energy is relative to bcc Rb, fcc Ce, hcp Sc (ferromagnetic in r²SCAN+rVV10, unlike the real metal; the moments lower that metal by about 40 meV per Sc atom) and orthorhombic S₈.", "Our list of phases has no other structure of this formula, so none was compared.", "r²SCAN leaves the 4f electron of trivalent Ce at the Fermi level, which can make an insulator a metal. A partly filled 4f shell has several states in r²SCAN, and a calculation can end in one that is up to 0.1 eV per atom above the lowest.", "Beside the open 4f shell of trivalent Ce, Eu or Yb, the gap in r²SCAN+rVV10 usually opens at the 4f levels, and was 4 to 8 times too narrow in our tests on five oxides.", "r²SCAN+rVV10 can choose the wrong magnetic order, or give one to a crystal that really has none.", "The moment on Ce is the spin alone, without the orbital moment, which opposes the spin and is usually larger."], "caution": "Some of these results are doubtful; see the notes after them.", "values": {"formation_energy_eV_per_atom": -2.071, "energy_above_hull_meV_per_atom": 22, "cohesive_energy_eV_per_atom": 4.89, "band_gap_eV": 0.58, "gap_is_direct": false, "least_direct_gap_eV": 0.62, "density_g_per_cm3": 3.86, "volume_Å3_per_atom": 27.74, "magnetic_order": "ferromagnetic", "kind_of_order_is_decided_in_this_method": false, "net_moment_μB_per_formula_unit": 2.0, "dimensions_of_bonding": 3, "is_polar": false, "nearest_neighbours_Å": {"Sc–S": 2.66, "Ce–S": 2.86, "Rb–S": 3.27}, "neighbours": {"Rb1": "6 S (4 at 3.27 and 2 at 3.43 Å) [RbS₆ octahedron, angles 72 to 108°]", "Rb2": "6 S (2 at 3.28, 2 at 3.29 and 2 at 3.41 Å) [RbS₆ octahedron, angles 72 to 105°]", "Ce": "6 S at 2.86 Å [CeS₆ octahedron, angles 80 to 96°]", "Sc": "6 S at 2.66 Å [ScS₆ octahedron]", "S1": "1 Sc at 2.66 Å, 2 Ce at 2.86 Å and 3 Rb (2 at 3.29 and 1 at 3.43 Å)", "S2": "1 Sc at 2.66 Å, 2 Ce at 2.86 Å and 3 Rb (1 at 3.27, 1 at 3.28 and 1 at 3.41 Å)"}, "lowest_mixture_of_other_formulas": [{"formula": "RbCeS2", "space_group": "R-3m", "share_of_atoms": 0.667, "formation_energy_eV_per_atom": -2.128, "structure_is_from": "the Materials Project"}, {"formula": "RbScS2", "space_group": "R-3m", "share_of_atoms": 0.333, "formation_energy_eV_per_atom": -2.024}], "energy_above_that_mixture_meV_per_atom": 22}, "structure": {"cell": {"a": 7.118, "b": 12.325, "c": 7.953, "beta": 107.4}, "sites": [["Rb", "2a", 0, 0, 0], ["Rb", "4g", 0, 0.33, 0], ["Ce", "4h", 0, 0.1664, 0.5], ["Sc", "2d", 0, 0.5, 0.5], ["S", "4i", 0.2534, 0, 0.6945], ["S", "8j", 0.2203, 0.3442, 0.6932]], "relaxed_in": "r²SCAN+rVV10", "before_relaxation": {"source": "a calculated one from the Alexandria database", "space_group": "C2/m", "cell": {"a": 7.142, "b": 12.369, "c": 8.023, "beta": 107.29}, "sites": [["Rb", "2a", 0, 0, 0], ["Rb", "4g", 0, 0.3319, 0], ["Ce", "4h", 0, 0.1665, 0.5], ["Sc", "2d", 0, 0.5, 0.5], ["S", "4i", 0.2494, 0, 0.6912], ["S", "8j", 0.2209, 0.3427, 0.6908]]}}, "notes_on_the_results": {"notes": ["The lowest orders that were compared lie within 1 meV per magnetic atom of each other, so in this method the crystal would order only below about 10 K, if at all, unless other pairs of spins couple more strongly.", "Through its 6 S, Ce shares edges with 3 Ce and 3 Sc. Through its 6 S, Sc shares edges with 6 Ce. That count leaves out Rb.", "The magnetic order is undecided, since the lowest states are too close to rank with confidence.", "The gap depends on the order: in r²SCAN+rVV10 and on the same k-points, another state, with opposed spins and no net moment, has a gap that is 0.09 eV wider.", "The band gap is indirect, from the zone-boundary point k = (0, 0, 0.5) to the zone-boundary point k = (0, 1, 0). Both edges of the gap belong to the majority spin. The least direct gap within one spin lies at the zone-boundary point k = (0, 1, 0). Here k is in the reciprocal axes of the conventional cell."]}, "run_times": {"relaxation_and_ground_state": ["The learned potential PET-MAD, first guess at the structure, which DFT may not use (12 atoms): 10 s on 4 vCPUs (Intel Xeon).", "r²SCAN+rVV10 single point (12 atoms, 30 k-points, spin-polarised): 4.3 min on 4 vCPUs (AMD EPYC).", "r²SCAN+rVV10 single point, 12 runs (spin-polarised): from 17 s (12 atoms, 63 k-points, light settings) to 4.7 min (24 atoms, 32 k-points, light settings) on 16 vCPUs, summing to 13 min.", "r²SCAN+rVV10 relaxation (12 atoms, 4×4×4 k-mesh, spin-polarised, 6 steps): 3.5 min on 16 vCPUs (Intel Xeon).", "r²SCAN+rVV10 single point (12 atoms, 63 k-points, light settings): 16 s on 4 vCPUs (Intel Xeon).", "r²SCAN+rVV10 single point, 2 runs (24 atoms, 32 k-points, spin-polarised, light settings): 39 to 42 s each on 16 vCPUs (Intel Xeon).", "r²SCAN+rVV10 single point with band energies, 2 runs (12 atoms, 108 k-points, spin-polarised): 48 s (bands at 20 k-points) and 1.7 min (bands at 136 k-points) on 16 vCPUs (Intel Xeon).", "Together these used 5.7 vCPU-hours."]}}